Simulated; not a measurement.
{"step": "Ti(N(CH3)2)2(NH3)Cl* → Ti(N(CH3)2)2Cl* + NH3*", "face": "TiN(100)", "about": "Part of a network of reactions for the thermal atomic layer deposition of TiN on itself. The slab was cut from the crystal at rev-vdW-DF2's lattice (a = 4.230 Å), and is 6.4 Å thick, with its lowest 50% of atoms held and N and Ti outermost. In rev-vdW-DF2 it had the lowest surface energy of 6 endings with the film's own formula, of 6 low-index faces that aren't polar, each in its smallest cell. In rev-vdW-DF2's tests of this slab with Cl, CO and an adatom, a finer k-mesh than the energies' moved an energy of adsorption by up to 0.03 eV (1.4%), a wider cell (where the site was the same) by 0.010 eV (0.5%), and more held layers by 0.12 eV (6.2%), where the percentages are of those energies' mean size. Its low work function can bring the program's warning of density in the vacuum, but 7.5 Å more vacuum moved the energies of NH₃, NH₂ and Br by under 0.001 eV (0.1% of their binding). Vibrations are taken on a rigid slab, so by the reduced mass the stretch of a bond to one of its N, other than H's, can be a quarter or more too low.", "method": "Plane-wave PAW DFT in our DFT code. rev-vdW-DF2 made the structures and vibrations, from starts that learned potentials proposed, and r²SCAN+rVV10, optB88-vdW and RPBE are single points on those structures. optB88-vdW is close kin to rev-vdW-DF2, so their agreement shows little, and RPBE has no dispersion, so it binds large fragments too weakly. A star marks what is adsorbed. Each fragment is alone in its cell on a clean face, where a film that grows is crowded and rough. Energies are electronic, with no zero-point energy unless they say so. The slab is Ti48N48, with its lowest 48 atoms held, in a cell of 1.07 nm² by 25 Å, with a dipole correction. Its k-mesh is 2×2 shifted for structures and 3×3 for energies, which are extrapolated from a Gaussian smearing of 0.2 eV. Each energy had a search for lower electronic states. rev-vdW-DF2's also tested for a magnet, and the other methods have spin only where it found one. Wavenumbers are with the slab held still, so by the reduced mass the stretch of a bond to one of its atoms is too low, by up to about half where that atom is much the lighter. Reactants and products are each at their lowest found, and apart, from runs that aren't among those timed here. Atoms count as bonded within 1.22 times the sum of their covalent radii plus 0.1 Å, and hollows of different stacking aren't told apart.", "search": "The learned potential PET-MAD began 18 scans and 40 guesses with the bonds half made, and refined the lowest, which it also tried at 24 other places. Another learned potential climbed from 32 copies of the lowest tops. DFT tried 2 of the lowest paths, and a lower one may exist. Moves between sites and conformers are taken to be faster than the step. One calculator jumped between all these structures, which is the likely cause of any warning on its trajectory's energy.", "known_errors": ["Against 15 barriers of small molecules on Ru, Rh, Ir and NiAl, derived from measurements (three are those of functionals that match molecular beams, one of them RPBE), the mean absolute error was 0.41 eV (46% of the mean size) in rev-vdW-DF2, 0.50 (55%) in r²SCAN+rVV10, 0.35 (39%) in optB88-vdW and 0.16 (18%) in RPBE. On average rev-vdW-DF2 put the 7 from the gas 0.56 eV (77%) too low, the 5 splittings on the surface 0.29 eV (31%) too low and the 3 recombinations 0.28 eV (22%) too high. In rev-vdW-DF2, 29 differences between them of over 0.2 eV (0.87 on average) were 58% off, and 86% had the right sign. So rev-vdW-DF2 missed our pass mark (0.2 eV and 25%, with differences under 50% off and 85% right in sign). RPBE met it. Trends between faces are barely tested. No measured case had a halogen, a precursor or a large ligand, or was on Mo or a silicide.", "In all 26 whole reactions that were checked against tabulated enthalpies (of metal halides, carbonyls and RuO₄), all four methods put the way from the gaseous precursor to the film too far uphill, by a mean 1.6 to 1.9 eV a molecule (47% to 57% of the mean size). Their spread doesn't show this error, and how it's shared among the steps is unknown.", "A random 162 steps were searched again on PET-MAD alone, about three times as hard and from another seed. In rev-vdW-DF2 its top was over 0.1 eV lower (about 14% of a typical barrier) in 24, and that much higher in 11. Only 10 of the lower ones were converged saddles that lead to the products, and those were at most 0.5 eV lower.", "As a test of the program alone, VASP made r²SCAN+rVV10 single points on the same structures for 1099 steps of smaller fragments without spin. Its barriers differed from our DFT code's by a mean 0.004 eV (0.6% of their mean size), and by at most 0.03."], "outcome": "In DFT a rough band between a minimum of the reactants and one of the products showed no saddle above both, so the top is the highest minimum on it.", "top_above_the_reactants_eV": {"rev-vdW-DF2": 0.32, "r²SCAN+rVV10": 0.44, "optB88-vdW": 0.32, "RPBE": 0.51, "range": "0.19 eV, 48% of their mean size (0.12 eV without RPBE)"}, "reaction_energy_eV": {"rev-vdW-DF2": -0.01, "r²SCAN+rVV10": 0.19, "optB88-vdW": 0.03, "RPBE": 0.02, "range": "0.20 eV, of values near zero (0.20 eV without RPBE)", "signs": "too near zero to tell"}, "rates": {"about": "By transition-state theory, at kT/h over the highest in free energy of the top and the two sides, with no tunnelling, diffusion or count of equivalent paths. Where two fragments meet, a constant is per site, and is to be multiplied by both coverages. The adsorbate's atoms vibrate harmonically on a rigid slab, with imaginary modes and those under 50 cm⁻¹ raised to that, which understates the entropy of what is loosely bound.", "°C": [200, 300, 400], "forward": {"rev-vdW-DF2_zero_point_change_to_the_top_eV": 0.02, "rev-vdW-DF2_prefactor_over_the_top_at_300_°C_per_s": "8.8e+12", "log10_rate_constant_per_s": {"rev-vdW-DF2": [9.3, 10.0, 10.5], "r²SCAN+rVV10": [8.0, 9.0, 9.6], "optB88-vdW": [9.2, 9.9, 10.4], "RPBE": [7.2, 8.3, 9.0], "range": [2.1, 1.7, 1.5], "range_without_RPBE": [1.3, 1.0, 0.9]}}, "backward": {"rev-vdW-DF2_zero_point_change_to_the_top_eV": 0.03, "rev-vdW-DF2_prefactor_over_the_top_at_300_°C_per_s": "1.7e+12", "log10_rate_constant_per_s": {"rev-vdW-DF2": [8.3, 9.0, 9.5], "r²SCAN+rVV10": [9.2, 9.7, 10.2], "optB88-vdW": [8.7, 9.3, 9.8], "RPBE": [6.5, 7.6, 8.3], "range": [2.7, 2.1, 1.9], "range_without_RPBE": [0.9, 0.7, 0.7]}}}, "in_rev-vdW-DF2": {"apart": {"Ti(N(CH3)2)2(NH3)Cl*": "Ti to 1 N and 4 Ti; N to 1 Ti (×2); Cl to 1 Ti", "Ti(N(CH3)2)2Cl*": "Ti to 1 N and 4 Ti; N to 1 Ti (×2); Cl to 1 Ti", "NH3*": "N to 1 Ti"}, "along_the_path": {"before": {"eV_against_the_top_on_the_structures_mesh": -0.02, "parting_Ti1–N21_Å": 2.47, "bonded": "Ti to 1 N and 4 Ti; N to 1 Ti (×2); Cl to 1 Ti"}, "top": {"eV_against_the_top_on_the_structures_mesh": 0.0, "parting_Ti1–N21_Å": 3.02, "bonded": "Ti to 1 N and 4 Ti; N to 1 Ti (×3); Cl to 1 Ti"}, "after": {"eV_against_the_top_on_the_structures_mesh": 0.0, "parting_Ti1–N21_Å": 3.02, "bonded": "Ti to 1 N and 4 Ti; N to 1 Ti (×3); Cl to 1 Ti"}}, "at_the_top": {"bonds_to_the_slab_Å": {"Ti1–N(s)": [1.95], "Ti1–Ti(s)": [2.72, 2.88, 3.15, 3.32], "N6–Ti(s)": [2.31], "N15–Ti(s)": [2.28], "Cl20–Ti(s)": [2.73], "N21–Ti(s)": [2.42]}, "own_bonds_Å": {"Ti1–N6": 2.1, "C2–N6": 1.47, "N6–C7": 1.47, "Ti1–N15": 2.07, "C11–N15": 1.47, "N15–C16": 1.47, "Ti1–Cl20": 2.4}, "bader_charge_e": -0.31, "bader_charges_e": {"Ti1": 1.64, "C2": 0.31, "N6": -1.17, "C7": 0.3, "C11": 0.31, "N15": -1.15, "C16": 0.31, "Cl20": -0.71, "N21": -1.11}, "work_function_eV": {"clean": 3.17, "with_it": 2.78}, "d_band_centre_of_the_bonded_atoms_when_clean_eV": 0.79, "moment_of_the_cell_μB": 0.2, "largest_move_of_a_slab_atom_Å": 0.16, "wavenumbers_cm-1": "67 83 90 101 118 121 137 166 177 181 194 205 213 220 223 231 241 256 272 292 330 340 364 369 377 396 485 536 536 559 900 908 1007 1012 1057 1066 1080 1085 1102 1108 1133 1186 1192 1359 1368 1389 1395 1413 1421 1425 1433 1439 1448 1449 1479 1566 1580 2781 2822 2848 2856 2861 2879 2883 2901 3010 3038 3069 3078 3296 3406 3420", "structure_Å": "Ti1 0.00 0.00 1.99; C2 1.08 -2.83 2.86; H3 2.01 -2.60 2.33; H4 0.90 -3.92 2.75; H5 1.23 -2.62 3.93; N6 -0.06 -2.08 2.29; C7 -1.26 -2.68 2.88; H8 -1.30 -2.53 3.98; H9 -2.17 -2.30 2.42; H10 -1.25 -3.78 2.72; C11 3.04 -0.22 2.75; H12 2.96 -0.39 3.85; H13 3.05 -1.19 2.25; H14 4.02 0.27 2.57; N15 1.96 0.64 2.25; C16 2.24 1.98 2.78; H17 3.26 2.30 2.45; H18 2.26 1.98 3.88; H19 1.51 2.72 2.44; Cl20 -0.94 2.10 2.68; N21 -3.01 -0.10 2.31; H22 -3.15 0.92 2.34; H23 -3.93 -0.55 2.23; H24 -2.60 -0.36 3.21; Ti(s) -2.58 -0.34 -0.07; Ti(s) -0.02 -2.06 -0.01; Ti(s) -0.86 2.23 -0.05; Ti(s) 1.74 0.54 -0.02; N(s) -0.41 0.08 0.09"}}, "notes": ["Another path has a saddle in rev-vdW-DF2, at +0.36 eV from this top."], "run_times": ["a search for a fragment's poses with the learned potential PET-MAD (120 atoms): 1,146 s on 16 vCPUs (Intel Xeon).", "a search for a step's saddles with the learned potential PET-MAD (120 atoms): 2,517 s on 16 vCPUs (Intel Xeon).", "rev-vdW-DF2 search for a saddle and its ends in our DFT code, with the learned potential PET-MAD choosing the steps, 2 runs (120 atoms): 742 to 3,747 s each on 16 vCPUs (AMD EPYC).", "rev-vdW-DF2 relaxation of a slab in our DFT code (96 atoms): 72 s on 16 vCPUs (Intel Xeon).", "rev-vdW-DF2 single point on a slab in our DFT code, with a search for lower electronic states, 2 runs (96 atoms): 53 to 339 s each on 16 vCPUs (AMD EPYC, Intel Xeon).", "r²SCAN+rVV10 single point on a slab in our DFT code, with a search for lower electronic states (96 atoms): 141 s on 16 vCPUs (AMD EPYC).", "optB88-vdW single point on a slab in our DFT code, with a search for lower electronic states (96 atoms): 53 s on 16 vCPUs (AMD EPYC).", "RPBE single point on a slab in our DFT code, with a search for lower electronic states (96 atoms): 125 s on 16 vCPUs (Intel Xeon).", "searches for saddles and their ends with a learned potential, and not DFT (120 atoms): 36 s on one shared H100.", "rev-vdW-DF2 single point on a slab in our DFT code, with a search for lower electronic states (120 atoms): 371 s on 32 vCPUs (Intel Xeon).", "r²SCAN+rVV10 single point on a slab in our DFT code, with a search for lower electronic states (120 atoms): 277 s on 32 vCPUs (AMD EPYC).", "optB88-vdW single point on a slab in our DFT code, with a search for lower electronic states (120 atoms): 235 s on 32 vCPUs (AMD EPYC).", "RPBE single point on a slab in our DFT code, with a search for lower electronic states (120 atoms): 141 s on 32 vCPUs (AMD EPYC).", "rev-vdW-DF2 force constants of an adsorbate by finite differences in our DFT code, 4 runs (120 atoms): 1,188 to 3,209 s each on 16 vCPUs (AMD EPYC, Intel Xeon)."]}